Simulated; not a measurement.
{"formula": "ZnNiAlO4", "space_group": "C2/c", "property": "phonon spectrum", "method": {"name": "harmonic phonons by finite displacements in r²SCAN+U", "program": "The DFT code for the forces and phonopy 4.13 for the interpolation, with our own scripts for the force constants and sums", "known_error": "In our tests of r²SCAN on magnetic insulators, mostly with a U, the highest optical frequency at Γ, without any longitudinal shift, was typically 1% from the measured one and at worst 35% (17 crystals), and the entropy, which lacks the spins' part, up to 22% too low (4)."}, "notes": ["The force constants are from frozen waves at 6 distinct wavevectors, on a superlattice that is at least 11 Å across.", "Its magnetic state has less symmetry than its space group, as has any distortion that comes with it, which can split modes, and where it makes two kinds of one named point, the softer is listed.", "The LO–TO splitting is from Born charges and ε∞ found by perturbation theory with PBEsol+U, on the crystal as relaxed in PBEsol+U, with a U of 6.2 eV on Ni, so the longitudinal modes and the highest frequency are less sure than the rest.", "The optical frequencies at Γ are without the shift of the longitudinal modes.", "The sums over the modes are given whether or not the crystal survives to each temperature, and leave out anharmonicity, thermal expansion and the spins' part.", "An instability between the calculated wavevectors could be missed, as could a weak one to a uniform strain.", "The Debye temperature is that of a Debye spectrum with the same mean frequency, and can lie far from the usual one, which rests on the sound waves.", "The dispersion's lines are in the reciprocal axes of the conventional cell, and run from Γ up to the wave that doubles the primitive cell. A point with * is interpolated, which is least sure for the lowest branches, and can make a real mode imaginary. At ζ = 0 the longitudinal modes have their shift for that direction.", "Wavevectors q are in the reciprocal axes of the conventional cell. After ≡ comes the shortest equivalent one.", "The remaining notes are on the crystal's structure and ground state.", "In our tests on oxides, the gap in r²SCAN with a U missed measured ones by 0.5 eV on average, and was about as often too wide as too narrow.", "r²SCAN+U can choose the wrong magnetic order, or give one to a crystal that really has none.", "With a U, an order of the d orbitals can distort a crystal far more than it really does."], "caution": "Some of these results are doubtful; see the notes after them.", "values": {"has_imaginary_modes": false, "highest_frequency_cm-1": 730, "optical_frequencies_at_gamma_cm-1": [180, 183, 185, 190, 192, 196, 218, 227, 256, 301, 310, 348, 348, 383, 386, 387, 404, 418, 436, 445, 451, 464, 487, 492, 495, 506, 534, 542, 561, 571, 595, 600, 607, 631, 646, 652, 672, 726, 726], "highest_longitudinal_frequency_at_gamma_cm-1": 727, "frequencies_at_zone_boundary_cm-1": {"q = (1/2, 1/2, 0)": [100, 112, 138, 143, 176, 192, 204, 208, 231, 251, 252, 262, 292, 325, 331, 359, 359, 383, 406, 410, 421, 429, 447, 470, 476, 481, 495, 509, 534, 542, 557, 566, 567, 592, 605, 608, 633, 656, 658, 686, 711, 730], "q = (1/2, 1/2, 1/2)": [108, 115, 137, 144, 168, 191, 200, 201, 218, 259, 265, 291, 321, 323, 346, 349, 366, 387, 396, 417, 421, 424, 468, 468, 474, 479, 499, 503, 506, 539, 555, 559, 565, 584, 592, 617, 628, 638, 680, 694, 712, 718], "q = (0, 0, 1/2)": [133, 133, 154, 154, 184, 184, 192, 192, 243, 243, 276, 276, 315, 315, 333, 333, 359, 359, 405, 405, 434, 434, 470, 470, 474, 474, 514, 514, 537, 537, 559, 559, 572, 572, 599, 599, 640, 640, 680, 680, 705, 705], "q = (1, 0, 0) ≡ (0, 1, 0)": [140, 147, 152, 153, 184, 189, 197, 216, 246, 274, 275, 285, 294, 323, 325, 326, 351, 391, 406, 410, 418, 440, 458, 460, 464, 471, 505, 517, 524, 541, 554, 593, 596, 601, 616, 617, 637, 639, 662, 675, 696, 698], "q = (1, 0, 1/2)": [144, 144, 151, 151, 186, 186, 203, 203, 253, 253, 272, 272, 322, 322, 337, 337, 370, 370, 403, 403, 420, 420, 461, 461, 484, 484, 504, 504, 530, 530, 568, 568, 599, 599, 614, 614, 631, 631, 676, 676, 699, 699]}, "dispersion_cm-1": {"(ζ, 0, 0)": {"ζ = 0": [0, 0, 0, 180, 183, 185, 191, 192, 201, 218, 227, 256, 301, 310, 348, 348, 383, 387, 399, 404, 418, 442, 451, 457, 464, 488, 495, 506, 509, 534, 542, 571, 580, 595, 600, 607, 646, 652, 657, 672, 726, 726], "ζ = 1/2*": [100, 131, 160, 166, 175, 185, 207, 218, 230, 236, 236, 252, 266, 316, 352, 357, 378, 395, 403, 416, 420, 429, 430, 465, 477, 483, 500, 502, 539, 547, 558, 564, 564, 584, 615, 619, 633, 653, 662, 685, 710, 716], "ζ = 1": [140, 147, 152, 153, 184, 189, 197, 216, 246, 274, 275, 285, 294, 323, 325, 326, 351, 391, 406, 410, 418, 440, 458, 460, 464, 471, 505, 517, 524, 541, 554, 593, 596, 601, 616, 617, 637, 639, 662, 675, 696, 698]}, "(0, ζ, 0)": {"ζ = 0": [0, 0, 0, 180, 183, 185, 190, 196, 197, 219, 227, 256, 303, 310, 348, 349, 383, 386, 387, 404, 421, 436, 445, 451, 464, 487, 492, 495, 506, 536, 561, 568, 584, 600, 605, 607, 631, 646, 672, 674, 726, 727], "ζ = 1/2*": [88, 98, 142, 159, 168, 173, 203, 216, 221, 232, 237, 250, 305, 325, 356, 361, 371, 383, 391, 404, 416, 431, 451, 459, 473, 478, 492, 502, 521, 542, 568, 571, 573, 585, 605, 633, 637, 640, 665, 675, 712, 724], "ζ = 1": [140, 147, 152, 153, 184, 189, 197, 216, 246, 274, 275, 285, 294, 323, 325, 326, 351, 391, 406, 410, 418, 440, 458, 460, 464, 471, 505, 517, 524, 541, 554, 593, 596, 601, 616, 617, 637, 639, 662, 675, 696, 698]}, "(0, 0, ζ)": {"ζ = 0": [0, 0, 0, 180, 183, 185, 190, 191, 200, 218, 227, 256, 301, 310, 348, 348, 383, 387, 391, 404, 418, 439, 451, 464, 469, 492, 495, 506, 514, 534, 542, 564, 571, 595, 600, 607, 641, 646, 652, 674, 726, 726], "ζ = 1/4*": [84, 85, 135, 168, 169, 181, 194, 195, 207, 237, 245, 274, 290, 314, 347, 362, 368, 375, 392, 415, 419, 437, 448, 469, 477, 500, 501, 511, 513, 539, 543, 567, 570, 584, 595, 597, 641, 649, 660, 678, 718, 719], "ζ = 1/2": [133, 133, 154, 154, 184, 184, 192, 192, 243, 243, 276, 276, 315, 315, 333, 333, 359, 359, 405, 405, 434, 434, 470, 470, 474, 474, 514, 514, 537, 537, 559, 559, 572, 572, 599, 599, 640, 640, 680, 680, 705, 705]}}, "density_of_states": {"bin_width_cm-1": 40, "percent_of_modes": [0, 1, 2, 6, 7, 7, 6, 4, 6, 7, 8, 7, 7, 7, 8, 7, 5, 6, 1]}, "mean_frequency_cm-1": 417, "mean_frequency_by_element_cm-1": {"Zn": 198, "Ni": 316, "Al": 414, "O": 498}, "debye_temperature_of_the_mean_frequency_K": 800, "widest_gap_cm-1": 0, "zero_point_energy_meV_per_atom": 77.6, "vibrational_free_energy_meV_per_atom": {"50 K": 78, "100 K": 77, "200 K": 71, "298 K": 59, "600 K": -10, "1000 K": -158}, "vibrational_entropy_J_per_K_mol_atoms": {"50 K": 0.4, "100 K": 2.4, "200 K": 8.5, "298 K": 14.6, "600 K": 29.0, "1000 K": 41.0}, "isochoric_heat_capacity_J_per_K_mol_atoms": {"50 K": 1.3, "100 K": 5.1, "200 K": 12.9, "298 K": 17.7, "600 K": 22.7, "1000 K": 24.1}, "isochoric_specific_heat_at_298_K_J_per_g_K": 0.576, "mean_on_site_force_constant_N_per_m": {"Zn": 184, "Ni": 421, "Al": 305, "O": 254}, "rms_displacement_along_one_axis_at_298_K_Å": {"Zn": 0.067, "Ni": 0.054, "Al": 0.061, "O": 0.066}, "rms_displacement_along_one_axis_at_0_K_Å": {"Zn": 0.039, "Ni": 0.034, "Al": 0.043, "O": 0.05}, "rms_displacement_by_axis_at_298_K_Å": {"Zn": {"a": 0.068, "b": 0.067, "c": 0.067}, "Ni": {"a": 0.053, "b": 0.052, "c": 0.056}, "Al": {"a": 0.06, "b": 0.06, "c": 0.058}, "O": {"a": 0.065, "b": 0.065, "c": 0.065}}}, "structure": {"cell": {"a": 8.001, "b": 8.002, "c": 5.756, "beta": 133.04}, "sites": [["Zn", "4e", 0, 0.3816, 0.25], ["Ni", "4c", 0.25, 0.25, 0], ["Al", "4a", 0, 0, 0], ["O", "8f", 0.0113, 0.2339, 0.9935], ["O", "8f", 0.2181, 0.0119, 0.9595]], "relaxed_in": "r²SCAN+U (U = 2.4 eV on Ni)", "starting_structure": "a guess, made by putting other elements into a structure that a learned potential had relaxed, and scaling its cell"}, "ground_state": {"method": "r²SCAN+U", "program": "dft", "energy_above_hull_meV_per_atom": 0, "magnetic_order": "antiferromagnetic", "kind_of_order_is_decided_in_this_method": false}, "notes_on_the_results": {"notes": ["The zone's boundary is listed only where a wave doubles the cell. The softest mode there has 31% of its kinetic energy on Zn, 31% on O, 20% on Al and 18% on Ni. Al moves furthest.", "The spectrum has no gap wider than 6 cm⁻¹.", "The forces are those of its calculated antiferromagnetic order at 0 K.", "Its d or f orbitals are ordered, and how its modes split depends on which of their states the search found.", "The remaining notes are on the crystal's structure and ground state.", "The crystal's relaxation began in space group Imma with 14 atoms in the primitive cell, and didn't keep that symmetry.", "Against the structure on which the magnetic orders were first compared, the lowest one's relaxation strains the crystal by up to 3.0% and shifts atoms by up to 0.07 Å."]}, "run_times": {"this_property": ["r²SCAN+U single point, 193 runs (spin-polarised): from 59 s (28 atoms, 240 k-points) to 5.8 min (56 atoms, 120 k-points) on 16 vCPUs, summing to 8.2 h.", "PBEsol+U single point, 2 runs (28 atoms, 32 k-points, spin-polarised): 22 to 24 s each on 4 vCPUs (AMD EPYC).", "PBEsol+U single point, 3 runs (spin-polarised): from 11 s (14 atoms, 300 k-points) to 54 s (28 atoms, 150 k-points) on 16 vCPUs, summing to 97 s.", "PBEsol+U search for the lowest filling of the orbitals (28 atoms, 8 k-points, spin-polarised, light settings): 12 s on 4 vCPUs (AMD EPYC).", "PBEsol+U relaxation (28 atoms, 72 k-points, spin-polarised, 9 steps): 55 s on 16 vCPUs (AMD EPYC).", "PBEsol+U single point with band energies, 3 runs (14 atoms, 300 k-points, spin-polarised): from 14 s (bands at 23 k-points) to 22 s (bands at 456 k-points) on 16 vCPUs (AMD EPYC), summing to 51 s.", "PBEsol+U DFPT permittivity and Born charges with their ground state (14 atoms, 300 k-points, 672-point k-mesh for the density and further k-points of its own for the field's response, spin-polarised): 4.6 min on 16 vCPUs (AMD EPYC).", "phonopy, phonon spectrum and thermal properties from given force constants (14 atoms): 5 s on 4 vCPUs (AMD EPYC).", "phonopy, phonon density of states from given force constants (14 atoms): 3 s on 4 vCPUs (AMD EPYC).", "phonopy, phonon dispersion from given force constants (14 atoms): 1 s on 4 vCPUs (AMD EPYC).", "Together these used 133 vCPU-hours."]}}